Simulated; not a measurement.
{"formula": "Ni2MnIn", "space_group": "Fm-3m", "property": "relaxed structure and ground state", "method": {"name": "PBEsol", "program": "dft", "in_general": "The crystal is relaxed with density functional theory in a plane-wave PAW code, using PBEsol, a GGA functional, with spin. DFT starts from a learned potential's guess (PET-MAD or PET-OMat) where that lies near the starting structure, and from the starting structure too where the guess goes far. A few collinear magnetic orders are tried wherever a moment survives, and the relaxation keeps the starting symmetry unless such an order lowers it. All this is at 0 K, for perfectly ordered crystals, without zero-point energy, spin–orbit coupling, a Hubbard U or long-range dispersion forces."}, "structure": {"cell": {"a": 5.957}, "sites": [["Ni", "8c", 0.25, 0.25, 0.25], ["Mn", "4a", 0, 0, 0], ["In", "4b", 0.5, 0.5, 0.5]], "relaxed_in": "PBEsol", "starting_structure": "a measured one from the Crystallography Open Database", "before_relaxation": {"space_group": "Fm-3m", "cell": {"a": 6.075}, "sites": [["Ni", "8c", 0.25, 0.25, 0.25], ["Mn", "4a", 0, 0, 0], ["In", "4b", 0.5, 0.5, 0.5]]}}, "values": {"volume_Å3_per_atom": 13.21, "density_g_per_cm3": 9.02, "formation_energy_eV_per_atom": -0.051, "band_gap_eV": 0.0, "magnetic_order": "ferromagnetic", "net_spin_moment_μB_per_formula_unit": 4.15, "largest_atomic_spin_moment_μB": 3.41}, "measured": ["Measured at an unlisted temperature: a = 6.075 Å (Buschow et al., Journal of Magnetism and Magnetic Materials 38, 1, 1983; COD 1537968). The relaxed volume is 5.7% smaller."], "notes_on_the_results": {"notes": ["Relaxed Ni₂MnIn: space group Fm-3m, 4 atoms in the primitive cell, 13.21 Å³ per atom, 9.02 g/cm³", "Neighbours: Ni has 4 In at 2.58 Å, 4 Mn at 2.58 Å and 6 Ni at 2.98 Å. Mn has 8 Ni at 2.58 Å and 6 In at 2.98 Å. In has 8 Ni at 2.58 Å and 6 Mn at 2.98 Å.", "Formation energy: −0.051 eV per atom, from ferromagnetic fcc Ni (space group Fm-3m), α-Mn (space group I-43m, taken as ferrimagnetic, unlike the real metal) and tetragonal In (space group I4/mmm).", "Magnetism: ferromagnetic, with a net moment of 4.15 μB per formula unit (μ₀M = 0.916 T). The moments within atomic spheres, whose radii are about 0.4 of each atom's shortest bond and so grow with it, are Ni 0.35, Mn 3.41 μB.", "This is the lowest state found from six collinear starts. On the structure relaxed from parallel spins, rougher runs with fewer k-points give the states these energies in meV per Mn, by the share of Mn–Mn pairs that are opposed: parallel, 0; 1/4 at 4.21 Å and half at 5.96 Å, +49; half at 4.21 Å and all at 5.96 Å, +56; 2/3 at 4.21 Å and 1/3 at 5.96 Å, +58. With each relaxed and with the full k-points, the best other state of short period lies 60 meV per Mn higher. An order that turns over less often, as with two layers up and two down, or unevenly, as with one spin in four, lies closer to parallel spins, at +49 meV per Mn in the rougher runs, but isn't counted as the best other state. The list leaves out further states, from +75 up.", "Band gap (PBEsol): none, so it is a metal. The density of states at the Fermi level, averaged over about 0.1 eV, is 0.64 per eV per atom. Its spin polarisation is 30%, in favour of the minority spin."]}, "run_times": {"this_calculation": ["PBEsol single point, 9 runs (spin-polarised): from 4 s (4 atoms, 6×6×6 k-mesh) to 20 s (8 atoms, 864 k-points) on 4 vCPUs (AMD EPYC), summing to 91 s.", "PBEsol relaxation, 2 runs (4 atoms, spin-polarised, 5 steps): 7 s (9×9×9 k-mesh) and 17 s (16×16×16 k-mesh) on 4 vCPUs (AMD EPYC).", "PBEsol relaxation (8 atoms, 864 k-points, spin-polarised, 4 steps): 11 s on 16 vCPUs (Intel Xeon).", "PBEsol single point (4 atoms, 9×9×9 k-mesh, spin-polarised, light settings): 6 s on 4 vCPUs (AMD EPYC).", "PBEsol single point with band energies (4 atoms, 16×16×16 k-mesh, bands at 145 k-points, spin-polarised): 12 s on 4 vCPUs (AMD EPYC).", "Together these used 12 vCPU-minutes."]}}